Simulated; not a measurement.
{"formula": "K2SrI2Br2", "space_group": "C2/m", "property": "relaxed structure and formation energy", "method": {"name": "r²SCAN+rVV10", "program": "dft"}, "notes": ["A learned potential took the relaxation's first steps, and DFT finished it. No distortion of lower symmetry was looked for, except any that an order of spins or orbitals brings, so the crystal may be unstable against one.", "The values with spin–orbit coupling rest on a further run, with no atom moved. All the others leave it out.", "The hull is built from a list of measured and predicted phases of these elements, in the same method. Most of those were relaxed by a learned potential and then loosely by DFT, which in a few left the potential's cell as it was.", "The formation energy is relative to bcc K, fcc Sr (ferromagnetic in r²SCAN+rVV10, unlike the real metal; the moments lower that metal by about 8 meV per Sr atom), solid I₂ and solid Br₂.", "Our list of phases has no other structure of this formula, so none was compared.", "The gap of a halide in r²SCAN+rVV10 is typically 25 to 35% too narrow, by our tests.", "With spin–orbit coupling a gap in r²SCAN+rVV10 is usually too narrow, so it needn't be nearer the real one than the gap without."], "values": {"formation_energy_eV_per_atom": -1.975, "energy_above_hull_meV_per_atom": 37, "cohesive_energy_eV_per_atom": 3.35, "band_gap_eV": 4.23, "gap_is_direct": false, "least_direct_gap_eV": 4.3, "density_g_per_cm3": 3.67, "volume_Å3_per_atom": 37.5, "magnetic_order": "none", "formation_energy_with_spin_orbit_eV_per_atom": -1.965, "band_gap_with_spin_orbit_eV": 4.08, "least_direct_gap_with_spin_orbit_eV": 4.12, "dimensions_of_bonding": 3, "is_polar": false, "nearest_neighbours_Å": {"Sr–Br": 3.05, "Sr–I": 3.21, "K–Br": 3.36}, "neighbours": {"K": "3 Br (2 at 3.36 and 1 at 3.51 Å) and 5 I (2 at 3.58, 2 at 3.70 and 1 at 3.99 Å)", "Sr": "4 Br at 3.05 Å and 2 I at 3.21 Å [SrBr₄I₂ octahedron, angles 85 to 95°]", "I": "1 Sr at 3.21 Å and 5 K (2 at 3.58, 2 at 3.70 and 1 at 3.99 Å)", "Br": "2 Sr at 3.05 Å (95° apart) and 3 K (2 at 3.36 and 1 at 3.51 Å)"}, "lowest_mixture_of_other_formulas": [{"formula": "KI", "space_group": "Fm-3m", "share_of_atoms": 0.476, "formation_energy_eV_per_atom": -1.693, "structure_is_from": "the Materials Project"}, {"formula": "KSr2Br5", "space_group": "P2_1/c", "share_of_atoms": 0.381, "formation_energy_eV_per_atom": -2.334, "structure_is_from": "the Materials Project"}, {"formula": "SrIBr", "space_group": "Pnma", "share_of_atoms": 0.143, "formation_energy_eV_per_atom": -2.214, "structure_is_from": "our own calculations"}], "energy_above_that_mixture_meV_per_atom": 37}, "structure": {"cell": {"a": 13.691, "b": 4.505, "c": 9.712, "beta": 118.79}, "sites": [["K", "4i", 0.3485, 0, 0.3089], ["Sr", "2a", 0, 0, 0], ["I", "4i", 0.0803, 0, 0.3702], ["Br", "4i", 0.3339, 0, 0.9377]], "relaxed_in": "r²SCAN+rVV10", "before_relaxation": {"source": "a calculated one from the Alexandria database", "space_group": "C2/m", "cell": {"a": 14.606, "b": 4.535, "c": 9.955, "beta": 120.1}, "sites": [["K", "4i", 0.3508, 0, 0.3047], ["Sr", "2a", 0, 0, 0], ["I", "4i", 0.0711, 0, 0.3657], ["Br", "4i", 0.3393, 0, 0.9375]]}}, "notes_on_the_results": {"notes": ["Through its 2 I and 4 Br, Sr shares edges with 2 Sr. That count leaves out K.", "No moments survive from a start with parallel spins.", "The band gap is indirect, from the zone-boundary point k = (1, 0, −0.5) to the zone-boundary point k = (1, 0, 0). The least direct gap lies at the zone-boundary point k = (1, 0, 0). Here k is in the reciprocal axes of the conventional cell."], "on_the_method": {"known_error": "On compounds with a large volume per atom in our tests, it missed measured formation enthalpies by 0.06 eV per atom and volumes by 1.7% on average. Its competing phases and elements may have used any of our builds. Put on one zero, their energies agreed within 0.13 meV per atom in nine of ten, but about one magnetic run in fifty ended in another state."}}, "run_times": {"relaxation_and_ground_state": ["The learned potential PET-MAD, first guess at the structure, which DFT may not use (7 atoms): 16 s on 4 vCPUs (Intel Xeon).", "r²SCAN+rVV10 single point, 2 runs (7 atoms): 9 s (24 k-points) and 14 s (36 k-points, spin-polarised) on 4 vCPUs (Intel Xeon).", "r²SCAN+rVV10 relaxation (7 atoms, 36 k-points, 7 steps): 22 s on 4 vCPUs (Intel Xeon).", "r²SCAN+rVV10 relaxation (7 atoms, 144 k-points, 2 steps): 12 s on 16 vCPUs (Intel Xeon).", "r²SCAN+rVV10 single point with band energies (7 atoms, 36 k-points, bands at 87 k-points): 7 s on 16 vCPUs (Intel Xeon).", "r²SCAN+rVV10 single point with band energies, 2 runs (7 atoms, 36 k-points): 12 s (bands at 27 k-points) and 12 s (bands at 11 k-points) on 4 vCPUs (Intel Xeon).", "r²SCAN+rVV10+SOC single point with band energies, 2 runs (7 atoms, 24 k-points): 8 s (with a search for the band edges over many further k-points) and 9 s (bands at 11 k-points) on 16 vCPUs (Intel Xeon).", "Together these used 15 vCPU-minutes."]}}